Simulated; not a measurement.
{"material": "Er₂Pt on Ga₂AsP(001)", "family": "metallic compounds on III–V and II–VI semiconductors", "design": {"semiconductor": "Ga2AsP", "face": "(001)", "contact": "Er2Pt"}, "name": "Er₂Pt on Ga₂AsP(001)", "semiconductor": "Ga2AsP", "semiconductor_face": "(001)", "contact": "Er2Pt", "contact_structure": "relaxed from COD 1524412", "contact_space_group": "Pnma", "spin": "none, so any magnetic order is left out", "terminating_element": null, "segregated_element": null, "method": "Periodic cells of alternating semiconductor and contact, each with two interfaces and its own orientation of the contact, which takes the strain. The learned potential PET-MAD chose each cell's endings and arrangement. Our DFT code then relaxed all but the semiconductor's middle in r²SCAN (with that build's own PAW datasets, at 570 eV). That build's own runs of the bulk crystals set its energies and levels against tables of the crystals' lattices, energies of formation and HSE06 band edges. A barrier joins r²SCAN's Fermi level to the bulk's HSE06 band edges through the electrostatic potential in that middle, with spin–orbit coupling in the valence edge. It and the interface energy are means of the cell's two interfaces. The interface energy is against the bulk semiconductor and the strained contact, whose strain energy is the learned potential's, at the chemical potentials given, which are in the middle of any range that is left free, and against the pure element for any added atoms. That with no reservoir has each cell at the potentials that favour it least, of those that the two crystals allow with the difference between the two mixed elements held as given. A relaxation has settled once its forces are under 0.12 eV/Å and the next step promises under 0.03 eV, or once they are under 0.35 eV/Å and two steps have gained under 0.03 eV.", "check_against_measurements": {"summary": "This method failed its comparison with measurements on such contacts. Against 47 published barriers of cleanly laid contacts on III–V crystals, nearly all pure metals and two on an antimony-covered face, it was 0.30 eV off (root mean square), and 0.19 eV too low on average. The difference between two contacts on one crystal was 0.22 eV off, which is worse than the 0.17 eV of predicting none, though the difference between two semiconductors under one metal did beat that. These compounds, the ordered alloys and interface energies are unchecked. So these values are this method's, and aren't known to be a real contact's.", "properties": {}}, "notes": ["arsenic's chemical potential is against its layers as r²SCAN relaxed them, which lie much further apart than in grey arsenic", "the 4f electrons of Er are held in the core, as for a trivalent atom", "every interface is clean and at 0 K; the search lets the outer 3 to 4 Å of each crystal mix, which for a reactive metal can take up most or all of the contact, as that may be only 11 Å thick", "the search is short and can miss the lowest arrangement, and the barriers have no image lowering or band bending", "the k-mesh is shifted to leave out the zone's centre, so states at a band's very edge aren't sampled; a negative barrier means that the Fermi level lies in the band, and its size is rough", "VASP supplied the band edges' small steps from the k-mesh to the true extrema, and the spin–orbit shift", "the learned potential was given Y in place of Er", "the two mixed elements' chemical potentials differ as the energies of formation of GaAs and GaP do, or as nearly as the contact allows", "Ga₂AsP is an ordered crystal, which stands for the alloy with equal parts"], "caution": "Some of these results are doubtful; see the notes after them.", "electron_barrier_eV": 0.76, "hole_barrier_eV": 1.05, "hse06_band_gap_eV": 1.81, "interface_energy_J_per_m2": -0.86, "interface_energy_with_no_reservoir_J_per_m2": -0.12, "values_are": "means over the cells", "cells_without_a_result": 0, "barrier_standard_error_eV": 0.1, "barrier_standard_error_is": "from the 0.14 eV by which such a contact's cells usually scatter", "chemical_potentials_against_the_elements_eV": {"Ga": -0.44, "As": -0.44, "P": -0.59, "Er": -0.79, "Pt": -1.59}, "cells": [{"contact_face": "(100)", "contact_strains_percent": [1.4, -6.7], "area_angstrom2": 77.2, "formula": "As26Er30Ga45P26Pt12", "electron_barrier_eV": 0.7, "hole_barrier_eV": 1.11, "interface_energy_J_per_m2": -0.93, "k_mesh": [4, 4, 1], "largest_force_eV_per_angstrom": 0.06, "relaxation_settled": true, "thickest_mixed_layer_angstrom": 4.5, "contact_atoms": 42, "contact_atoms_over_3.6_angstrom_from_the_semiconductors": 11, "structure_from_the_learned_potential": {"lattice_angstrom": [[-7.861, 3.931, 0.0], [-3.93, -7.861, 0.0], [1.7, -5.778, 40.749]], "species": ["Er", "Er", "Pt", "Pt", "Pt", "Pt", "P", "Er", "P", "Er", "P", "Er", "Er", "Er", "P", "P", "As", "Er", "Er", "Ga", "Ga", "Ga", "Ga", "Ga", "As", "As", "As", "As", "As", "Ga", "Ga", "Ga", "Ga", "Ga", "P", "P", "P", "P", "P", "Ga", "Ga", "Ga", "Ga", "Ga", "As", "As", "As", "As", "As", "Ga", "Ga", "Ga", "Ga", "Ga", "P", "P", "P", "P", "P", "Ga", "Ga", "Ga", "Ga", "Ga", "As", "As", "As", "As", "As", "Ga", "Ga", "Ga", "Ga", "Ga", "P", "P", "P", "P", "P", "Ga", "Ga", "Ga", "Ga", "Ga", "As", "As", "As", "As", "As", "Ga", "Ga", "Ga", "Ga", "Ga", "P", "P", "P", "P", "P", "Ga", "Ga", "Ga", "Ga", "Ga", "Er", "As", "Er", "As", "Er", "As", "Er", "Er", "As", "As", "P", "Er", "Er", "Er", "Er", "Pt", "Pt", "Pt", "Pt", "Er", "Er", "Er", "Er", "Er", "Er", "Pt", "Pt", "Pt", "Pt", "Er", "Er", "Er", "Er", "Er", "Er"], "cartesian_positions_angstrom": [[-6.561, -5.447, -17.086], [-4.476, -1.136, -16.994], [-1.941, -2.426, -16.821], [-5.378, 1.618, -16.965], [-7.119, -2.443, -16.583], [-3.872, -6.46, -16.358], [-7.558, 2.765, -16.51], [-9.542, -0.896, -15.228], [-3.98, 1.099, -14.965], [-1.67, -0.387, -14.6], [-3.476, -2.508, -14.608], [-9.765, -4.821, -14.29], [-5.287, -4.426, -13.988], [-5.678, -0.825, -13.735], [-3.55, -6.564, -13.721], [-7.692, -3.028, -13.505], [-8.022, 0.719, -13.337], [-2.352, -2.197, -11.893], [-9.646, -1.769, -11.818], [-0.688, 0.22, -11.615], [-7.03, -3.882, -11.235], [-4.322, -0.006, -11.246], [-4.435, -3.997, -11.14], [-6.981, 0.176, -11.074], [-7.826, 2.149, -9.885], [-7.874, -5.837, -9.894], [-3.982, -5.998, -9.798], [-7.729, -1.923, -9.758], [-3.997, -1.967, -9.62], [-5.88, 2.055, -8.367], [-5.972, -5.958, -8.338], [-1.895, -2.002, -8.317], [-9.807, -1.999, -8.319], [-5.894, -1.952, -8.146], [-9.818, -3.92, -6.952], [-1.958, -3.958, -6.985], [-5.903, -3.983, -6.956], [-5.901, 0.075, -6.964], [-1.968, -0.032, -6.969], [-7.861, -3.931, -5.61], [-7.861, 0.0, -5.61], [-3.93, -3.931, -5.61], [-3.93, 0.0, -5.61], [0.0, 0.0, -5.61], [-7.861, -1.965, -4.171], [-7.861, 1.965, -4.171], [-3.93, -1.965, -4.171], [-3.93, 1.965, -4.171], [-3.93, -5.896, -4.171], [-9.826, -1.965, -2.731], [-1.965, -1.965, -2.731], [-5.896, -1.965, -2.731], [-5.896, 1.965, -2.731], [-5.896, -5.896, -2.731], [-9.826, -3.931, -1.39], [-1.965, -3.931, -1.39], [-5.896, -3.931, -1.39], [-5.896, 0.0, -1.39], [-1.965, 0.0, -1.39], [-7.861, -3.931, -0.048], [-7.861, 0.0, -0.048], [-3.93, -3.931, -0.048], [-3.93, 0.0, -0.048], [0.0, 0.0, -0.048], [-7.861, -1.965, 1.39], [-7.861, 1.965, 1.39], [-3.93, -1.965, 1.39], [-3.93, 1.965, 1.39], [-3.93, -5.896, 1.39], [-9.826, -1.965, 2.83], [-1.965, -1.965, 2.83], [-5.896, -1.965, 2.83], [-5.896, 1.965, 2.83], [-5.896, -5.896, 2.83], [-9.826, -3.931, 4.172], [-1.965, -3.931, 4.172], [-5.896, -3.931, 4.172], [-5.896, 0.0, 4.172], [-1.965, 0.0, 4.172], [-7.861, -3.931, 5.513], [-7.861, 0.0, 5.513], [-3.93, -3.931, 5.513], [-3.93, 0.0, 5.513], [0.0, 0.0, 5.513], [-7.906, -1.977, 6.979], [-7.833, 1.971, 6.957], [-3.916, -1.984, 6.928], [-3.884, 1.985, 6.967], [-3.984, -5.891, 6.965], [-5.841, 2.039, 8.366], [-1.95, -1.973, 8.359], [-5.883, -1.956, 8.334], [-9.919, -1.981, 8.407], [-5.899, -5.79, 8.484], [-5.785, 0.029, 9.62], [-2.002, -0.004, 9.714], [-2.028, -3.946, 9.731], [-9.761, -3.933, 9.834], [-5.944, -3.781, 9.922], [-3.963, -8.202, 10.92], [-7.739, -0.494, 10.725], [-3.937, -0.532, 10.994], [-3.94, -3.051, 11.203], [-7.888, -3.07, 11.375], [-9.885, -0.734, 12.656], [-7.903, 1.424, 12.422], [-5.847, -4.704, 12.786], [-3.942, -6.712, 12.897], [-9.603, -4.6, 13.272], [-3.925, 1.035, 13.17], [-1.935, -0.792, 13.793], [-6.266, -0.413, 13.933], [-3.998, -3.227, 14.53], [-8.451, -1.977, 15.062], [-6.747, 2.275, 15.587], [-11.3, -2.435, 15.737], [-9.336, 0.71, 16.025], [-3.992, 1.077, 16.332], [-5.991, -3.011, 16.801], [-1.464, -0.37, 16.755], [-6.617, -0.158, 16.798], [-8.784, -4.117, 16.76], [-3.478, -4.251, 17.822], [-8.94, -1.699, 18.41], [-7.08, 2.526, 18.327], [-5.079, -6.26, 18.914], [-2.909, -1.658, 18.827], [-7.977, -4.664, 19.546], [-5.898, -0.462, 19.511], [-10.343, -3.274, 20.609], [-8.272, 0.56, 20.725], [-5.549, -3.261, 19.822], [-3.46, 0.61, 20.621], [-3.053, -4.41, 20.969], [-0.878, -0.682, 21.454], [-7.444, -2.213, 21.994], [-5.707, 1.661, 22.409], [-5.956, -5.513, 22.62], [-3.948, -1.432, 22.736]]}, "structure_relaxed_in_r2scan": {"lattice_angstrom": [[-7.861, 3.931, 0.0], [-3.93, -7.861, 0.0], [1.739, -5.765, 40.4]], "species": ["Er", "Er", "Pt", "Pt", "Pt", "Pt", "P", "Er", "P", "Er", "P", "Er", "Er", "Er", "P", "P", "As", "Er", "Er", "Ga", "Ga", "Ga", "Ga", "Ga", "As", "As", "As", "As", "As", "Ga", "Ga", "Ga", "Ga", "Ga", "P", "P", "P", "P", "P", "Ga", "Ga", "Ga", "Ga", "Ga", "As", "As", "As", "As", "As", "Ga", "Ga", "Ga", "Ga", "Ga", "P", "P", "P", "P", "P", "Ga", "Ga", "Ga", "Ga", "Ga", "As", "As", "As", "As", "As", "Ga", "Ga", "Ga", "Ga", "Ga", "P", "P", "P", "P", "P", "Ga", "Ga", "Ga", "Ga", "Ga", "As", "As", "As", "As", "As", "Ga", "Ga", "Ga", "Ga", "Ga", "P", "P", "P", "P", "P", "Ga", "Ga", "Ga", "Ga", "Ga", "Er", "As", "Er", "As", "Er", "As", "Er", "Er", "As", "As", "P", "Er", "Er", "Er", "Er", "Pt", "Pt", "Pt", "Pt", "Er", "Er", "Er", "Er", "Er", "Er", "Pt", "Pt", "Pt", "Pt", "Er", "Er", "Er", "Er", "Er", "Er"], "cartesian_positions_angstrom": [[-6.629, -5.465, -17.002], [-4.479, -1.102, -16.991], [-1.979, -2.425, -16.767], [-5.437, 1.595, -16.814], [-7.124, -2.464, -16.418], [-3.905, -6.416, -16.251], [-7.563, 2.769, -16.344], [-9.517, -0.9, -15.188], [-3.983, 1.177, -14.802], [-1.671, -0.301, -14.563], [-3.44, -2.442, -14.577], [-9.792, -4.808, -14.2], [-5.237, -4.362, -14.075], [-5.68, -0.793, -13.777], [-3.534, -6.511, -13.652], [-7.67, -3.017, -13.526], [-8.074, 0.64, -13.217], [-2.442, -2.141, -11.961], [-9.563, -1.705, -11.851], [-0.676, 0.199, -11.597], [-7.008, -3.884, -11.281], [-4.36, -0.031, -11.256], [-4.417, -4.018, -11.156], [-6.968, 0.142, -11.006], [-7.828, 2.13, -9.844], [-7.873, -5.851, -9.915], [-3.967, -6.007, -9.79], [-7.737, -1.956, -9.751], [-3.988, -1.997, -9.62], [-5.868, 2.068, -8.366], [-5.978, -5.962, -8.344], [-1.901, -2.003, -8.317], [-9.814, -1.991, -8.325], [-5.885, -1.956, -8.147], [-9.814, -3.91, -6.942], [-1.956, -3.955, -6.974], [-5.904, -3.988, -6.949], [-5.897, 0.077, -6.958], [-1.97, -0.031, -6.96], [-7.861, -3.931, -5.61], [-7.861, 0.0, -5.61], [-3.93, -3.931, -5.61], [-3.93, 0.0, -5.61], [0.0, 0.0, -5.61], [-7.861, -1.965, -4.171], [-7.861, 1.965, -4.171], [-3.93, -1.965, -4.171], [-3.93, 1.965, -4.171], [-3.93, -5.896, -4.171], [-9.826, -1.965, -2.731], [-1.965, -1.965, -2.731], [-5.896, -1.965, -2.731], [-5.896, 1.965, -2.731], [-5.896, -5.896, -2.731], [-9.826, -3.931, -1.39], [-1.965, -3.931, -1.39], [-5.896, -3.931, -1.39], [-5.896, 0.0, -1.39], [-1.965, 0.0, -1.39], [-7.861, -3.931, -0.048], [-7.861, 0.0, -0.048], [-3.93, -3.931, -0.048], [-3.93, 0.0, -0.048], [0.0, 0.0, -0.048], [-7.861, -1.965, 1.39], [-7.861, 1.965, 1.39], [-3.93, -1.965, 1.39], [-3.93, 1.965, 1.39], [-3.93, -5.896, 1.39], [-9.826, -1.965, 2.83], [-1.965, -1.965, 2.83], [-5.896, -1.965, 2.83], [-5.896, 1.965, 2.83], [-5.896, -5.896, 2.83], [-9.826, -3.931, 4.172], [-1.965, -3.931, 4.172], [-5.896, -3.931, 4.172], [-5.896, 0.0, 4.172], [-1.965, 0.0, 4.172], [-7.861, -3.931, 5.513], [-7.861, 0.0, 5.513], [-3.93, -3.931, 5.513], [-3.93, 0.0, 5.513], [0.0, 0.0, 5.513], [-7.909, -1.973, 6.969], [-7.82, 1.97, 6.959], [-3.917, -1.98, 6.929], [-3.888, 1.972, 6.967], [-3.997, -5.896, 6.962], [-5.834, 1.994, 8.401], [-1.942, -1.987, 8.361], [-5.891, -1.979, 8.343], [-9.927, -1.999, 8.402], [-5.908, -5.843, 8.511], [-5.802, -0.017, 9.658], [-2.013, -0.052, 9.746], [-2.03, -3.957, 9.711], [-9.772, -3.943, 9.808], [-5.96, -3.826, 9.876], [-3.956, -8.224, 10.949], [-7.779, -0.514, 10.777], [-3.953, -0.589, 11.078], [-3.956, -3.184, 11.126], [-7.898, -3.164, 11.315], [-9.927, -0.652, 12.748], [-7.92, 1.454, 12.449], [-5.788, -4.634, 12.9], [-3.916, -6.705, 12.897], [-9.571, -4.574, 13.364], [-3.88, 1.072, 13.15], [-1.931, -0.709, 13.906], [-6.238, -0.317, 14.015], [-3.956, -3.247, 14.662], [-8.458, -1.955, 14.942], [-6.629, 2.199, 15.606], [-11.294, -2.374, 15.751], [-9.278, 0.75, 16.057], [-3.945, 1.139, 16.362], [-6.087, -2.978, 16.794], [-1.494, -0.277, 16.731], [-6.63, -0.136, 16.809], [-8.803, -4.076, 16.773], [-3.482, -4.206, 17.689], [-8.919, -1.666, 18.377], [-7.125, 2.626, 18.298], [-5.081, -6.178, 18.882], [-2.954, -1.649, 18.706], [-8.01, -4.61, 19.554], [-5.888, -0.42, 19.402], [-10.474, -3.215, 20.438], [-8.269, 0.563, 20.536], [-5.56, -3.233, 19.676], [-3.458, 0.608, 20.429], [-3.083, -4.346, 20.805], [-0.91, -0.706, 21.31], [-7.312, -2.166, 21.838], [-5.755, 1.653, 22.225], [-5.944, -5.593, 22.445], [-3.903, -1.39, 22.574]]}}, {"contact_face": "(110)", "contact_strains_percent": [3.8, 1.4], "area_angstrom2": 77.2, "formula": "As26Er32Ga45P26Pt14", "electron_barrier_eV": 0.83, "hole_barrier_eV": 0.98, "interface_energy_J_per_m2": -0.78, "rough_electron_barriers_at_the_semiconductors_upper_and_lower_faces_from_the_field_in_its_middle_eV": [0.64, 1.01], "k_mesh": [4, 4, 1], "largest_force_eV_per_angstrom": 0.056, "relaxation_settled": true, "thickest_mixed_layer_angstrom": 4.6, "contact_atoms": 46, "contact_atoms_over_3.6_angstrom_from_the_semiconductors": 18, "structure_from_the_learned_potential": {"lattice_angstrom": [[-7.861, 3.931, 0.0], [-3.93, -7.861, 0.0], [1.356, 0.754, 41.718]], "species": ["Er", "Er", "Er", "Er", "Pt", "Pt", "P", "P", "Er", "Ga", "Er", "P", "Ga", "P", "P", "Er", "Ga", "Ga", "Er", "Ga", "Er", "As", "As", "As", "As", "As", "Ga", "Ga", "Ga", "Ga", "Ga", "P", "P", "P", "P", "P", "Ga", "Ga", "Ga", "Ga", "Ga", "As", "As", "As", "As", "As", "Ga", "Ga", "Ga", "Ga", "Ga", "P", "P", "P", "P", "P", "Ga", "Ga", "Ga", "Ga", "Ga", "As", "As", "As", "As", "As", "Ga", "Ga", "Ga", "Ga", "Ga", "P", "P", "P", "P", "P", "Ga", "Ga", "Ga", "Ga", "Ga", "As", "As", "As", "As", "As", "Ga", "Ga", "Ga", "Ga", "Ga", "P", "P", "P", "P", "P", "Ga", "Ga", "Ga", "Ga", "Ga", "P", "As", "As", "As", "As", "Er", "Er", "Er", "Er", "Er", "As", "Pt", "As", "Er", "Er", "Pt", "Pt", "Pt", "Er", "Er", "Er", "Er", "Pt", "Pt", "Er", "Er", "Er", "Er", "Pt", "Pt", "Er", "Er", "Er", "Er", "Pt", "Pt", "Er", "Er", "Er", "Er", "Pt", "Pt"], "cartesian_positions_angstrom": [[-3.11, -4.227, -16.332], [-1.675, 0.876, -16.169], [-7.707, -1.408, -15.502], [-7.422, 2.278, -15.067], [-10.542, -2.844, -15.084], [-5.601, -3.464, -15.213], [-5.505, 0.342, -15.544], [-1.512, -3.314, -14.074], [-7.974, -5.006, -14.534], [-4.639, -5.356, -13.866], [-4.062, -1.525, -13.758], [-2.464, 0.837, -13.301], [-2.412, -5.144, -12.812], [-6.774, -2.593, -13.135], [-5.999, 2.67, -12.651], [-7.497, 0.086, -11.916], [-4.453, 0.664, -11.653], [-8.858, -3.088, -11.892], [-0.25, 0.189, -11.735], [-2.658, -3.878, -10.636], [-5.894, -3.894, -10.835], [-3.882, -1.81, -10.006], [-7.821, -5.714, -9.776], [-7.859, -1.896, -9.813], [-7.966, 1.988, -9.833], [-3.918, -5.857, -9.652], [-5.942, 2.013, -8.427], [-5.825, -1.942, -8.325], [-1.97, -1.973, -8.319], [-9.767, -1.983, -8.232], [-5.934, -5.971, -8.232], [-9.826, -3.964, -6.953], [-1.967, -3.924, -6.942], [-5.89, -3.931, -6.964], [-5.886, 0.032, -7.017], [-1.975, -0.045, -6.926], [-7.861, -3.931, -5.61], [-7.861, 0.0, -5.61], [-3.93, -3.931, -5.61], [-3.93, 0.0, -5.61], [0.0, 0.0, -5.61], [-7.861, -1.965, -4.171], [-7.861, 1.965, -4.171], [-3.93, -1.965, -4.171], [-3.93, 1.965, -4.171], [-3.93, -5.896, -4.171], [-9.826, -1.965, -2.731], [-1.965, -1.965, -2.731], [-5.896, -1.965, -2.731], [-5.896, 1.965, -2.731], [-5.896, -5.896, -2.731], [-9.826, -3.931, -1.39], [-1.965, -3.931, -1.39], [-5.896, -3.931, -1.39], [-5.896, 0.0, -1.39], [-1.965, 0.0, -1.39], [-7.861, -3.931, -0.048], [-7.861, 0.0, -0.048], [-3.93, -3.931, -0.048], [-3.93, 0.0, -0.048], [0.0, 0.0, -0.048], [-7.861, -1.965, 1.39], [-7.861, 1.965, 1.39], [-3.93, -1.965, 1.39], [-3.93, 1.965, 1.39], [-3.93, -5.896, 1.39], [-9.826, -1.965, 2.83], [-1.965, -1.965, 2.83], [-5.896, -1.965, 2.83], [-5.896, 1.965, 2.83], [-5.896, -5.896, 2.83], [-9.826, -3.931, 4.172], [-1.965, -3.931, 4.172], [-5.896, -3.931, 4.172], [-5.896, 0.0, 4.172], [-1.965, 0.0, 4.172], [-7.861, -3.931, 5.513], [-7.861, 0.0, 5.513], [-3.93, -3.931, 5.513], [-3.93, 0.0, 5.513], [0.0, 0.0, 5.513], [-7.89, -1.976, 6.977], [-7.891, 1.971, 6.951], [-3.894, -1.967, 6.966], [-3.927, 1.969, 6.977], [-3.912, -5.895, 6.955], [-5.885, -2.002, 8.327], [-5.936, 1.987, 8.353], [-5.858, -5.952, 8.377], [-9.85, -2.002, 8.438], [-1.949, -1.936, 8.442], [-5.853, -0.016, 9.607], [-5.94, -3.976, 9.696], [-1.922, -3.929, 9.782], [-9.964, -3.962, 9.818], [-1.874, 0.024, 9.838], [-7.666, 0.073, 11.072], [-7.963, -3.935, 11.003], [-3.924, 0.214, 10.965], [-3.976, -3.878, 10.975], [-3.956, -7.769, 11.409], [-7.906, -2.024, 12.412], [-3.943, -1.724, 12.473], [-7.951, -5.866, 12.679], [-3.901, -5.689, 12.888], [-7.842, 2.646, 13.531], [-1.806, -3.499, 13.009], [-5.934, -3.696, 13.282], [-6.031, 0.038, 13.642], [-9.546, -3.447, 14.244], [-2.211, 0.428, 14.67], [-8.699, -0.852, 15.267], [-4.101, -1.866, 15.1], [-6.971, -4.615, 15.749], [-3.805, -4.629, 15.932], [-7.888, 1.616, 16.294], [-4.92, 0.623, 16.742], [-3.999, -7.35, 16.929], [-9.439, -1.735, 17.529], [-6.486, -1.861, 16.803], [-9.08, -4.407, 17.755], [-3.278, -1.635, 17.855], [-6.291, -6.13, 18.148], [-5.449, -3.387, 19.023], [-8.631, 0.422, 19.048], [-8.149, 3.145, 19.402], [-3.239, -5.071, 19.699], [-5.659, 0.605, 19.658], [-7.846, -2.18, 20.242], [-9.542, -4.59, 20.821], [-2.575, 0.086, 20.709], [-4.29, -2.104, 21.189], [-6.718, -5.148, 21.514], [-8.695, 0.834, 21.933], [-11.759, -3.378, 22.34], [-3.016, -4.603, 22.712], [-6.51, -1.042, 22.735], [-5.672, 1.676, 23.306], [-8.661, -2.654, 23.834], [-2.999, -0.446, 24.063], [-5.172, -3.297, 24.011], [-7.016, -5.352, 24.414], [-8.079, 2.851, 24.526]]}, "structure_relaxed_in_r2scan": {"lattice_angstrom": [[-7.861, 3.931, 0.0], [-3.93, -7.861, 0.0], [1.209, 0.854, 41.313]], "species": ["Er", "Er", "Er", "Er", "Pt", "Pt", "P", "P", "Er", "Ga", "Er", "P", "Ga", "P", "P", "Er", "Ga", "Ga", "Er", "Ga", "Er", "As", "As", "As", "As", "As", "Ga", "Ga", "Ga", "Ga", "Ga", "P", "P", "P", "P", "P", "Ga", "Ga", "Ga", "Ga", "Ga", "As", "As", "As", "As", "As", "Ga", "Ga", "Ga", "Ga", "Ga", "P", "P", "P", "P", "P", "Ga", "Ga", "Ga", "Ga", "Ga", "As", "As", "As", "As", "As", "Ga", "Ga", "Ga", "Ga", "Ga", "P", "P", "P", "P", "P", "Ga", "Ga", "Ga", "Ga", "Ga", "As", "As", "As", "As", "As", "Ga", "Ga", "Ga", "Ga", "Ga", "P", "P", "P", "P", "P", "Ga", "Ga", "Ga", "Ga", "Ga", "P", "As", "As", "As", "As", "Er", "Er", "Er", "Er", "Er", "As", "Pt", "As", "Er", "Er", "Pt", "Pt", "Pt", "Er", "Er", "Er", "Er", "Pt", "Pt", "Er", "Er", "Er", "Er", "Pt", "Pt", "Er", "Er", "Er", "Er", "Pt", "Pt", "Er", "Er", "Er", "Er", "Pt", "Pt"], "cartesian_positions_angstrom": [[-3.144, -4.363, -16.219], [-1.698, 0.818, -15.999], [-7.684, -1.418, -15.451], [-7.297, 2.288, -15.043], [-10.472, -2.881, -14.921], [-5.569, -3.479, -15.129], [-5.483, 0.294, -15.413], [-1.433, -3.271, -14.11], [-7.913, -5.034, -14.433], [-4.661, -5.374, -13.746], [-3.984, -1.544, -13.786], [-2.453, 0.788, -13.155], [-2.371, -5.088, -12.83], [-6.759, -2.58, -13.09], [-5.974, 2.672, -12.63], [-7.435, 0.097, -11.952], [-4.443, 0.575, -11.572], [-8.871, -3.076, -11.919], [-0.173, 0.195, -11.725], [-2.739, -3.852, -10.675], [-5.963, -3.848, -10.79], [-3.924, -1.788, -9.942], [-7.828, -5.717, -9.76], [-7.88, -1.862, -9.817], [-7.959, 1.996, -9.853], [-3.942, -5.843, -9.651], [-5.946, 2.022, -8.42], [-5.872, -1.929, -8.299], [-1.967, -1.976, -8.333], [-9.78, -1.979, -8.24], [-5.951, -5.967, -8.221], [-9.829, -3.954, -6.946], [-1.968, -3.924, -6.94], [-5.896, -3.928, -6.954], [-5.894, 0.048, -6.996], [-1.971, -0.05, -6.922], [-7.861, -3.931, -5.61], [-7.861, 0.0, -5.61], [-3.93, -3.931, -5.61], [-3.93, 0.0, -5.61], [0.0, 0.0, -5.61], [-7.861, -1.965, -4.171], [-7.861, 1.965, -4.171], [-3.93, -1.965, -4.171], [-3.93, 1.965, -4.171], [-3.93, -5.896, -4.171], [-9.826, -1.965, -2.731], [-1.965, -1.965, -2.731], [-5.896, -1.965, -2.731], [-5.896, 1.965, -2.731], [-5.896, -5.896, -2.731], [-9.826, -3.931, -1.39], [-1.965, -3.931, -1.39], [-5.896, -3.931, -1.39], [-5.896, 0.0, -1.39], [-1.965, 0.0, -1.39], [-7.861, -3.931, -0.048], [-7.861, 0.0, -0.048], [-3.93, -3.931, -0.048], [-3.93, 0.0, -0.048], [0.0, 0.0, -0.048], [-7.861, -1.965, 1.39], [-7.861, 1.965, 1.39], [-3.93, -1.965, 1.39], [-3.93, 1.965, 1.39], [-3.93, -5.896, 1.39], [-9.826, -1.965, 2.83], [-1.965, -1.965, 2.83], [-5.896, -1.965, 2.83], [-5.896, 1.965, 2.83], [-5.896, -5.896, 2.83], [-9.826, -3.931, 4.172], [-1.965, -3.931, 4.172], [-5.896, -3.931, 4.172], [-5.896, 0.0, 4.172], [-1.965, 0.0, 4.172], [-7.861, -3.931, 5.513], [-7.861, 0.0, 5.513], [-3.93, -3.931, 5.513], [-3.93, 0.0, 5.513], [0.0, 0.0, 5.513], [-7.884, -1.974, 6.98], [-7.888, 1.968, 6.949], [-3.894, -1.969, 6.97], [-3.923, 1.968, 6.98], [-3.905, -5.895, 6.95], [-5.882, -1.987, 8.362], [-5.936, 1.984, 8.377], [-5.848, -5.934, 8.395], [-9.845, -1.996, 8.463], [-1.944, -1.949, 8.465], [-5.862, -0.005, 9.644], [-5.922, -3.966, 9.728], [-1.923, -3.937, 9.81], [-9.942, -3.965, 9.829], [-1.862, 0.028, 9.829], [-7.693, 0.062, 11.124], [-7.952, -3.964, 11.047], [-3.907, 0.195, 10.971], [-3.962, -3.883, 11.026], [-3.942, -7.748, 11.443], [-7.92, -2.06, 12.454], [-3.953, -1.728, 12.47], [-7.921, -5.91, 12.695], [-3.906, -5.677, 12.963], [-7.826, 2.678, 13.577], [-1.818, -3.453, 13.096], [-5.931, -3.672, 13.339], [-6.044, 0.064, 13.678], [-9.533, -3.426, 14.3], [-2.21, 0.423, 14.701], [-8.69, -0.869, 15.273], [-4.077, -1.905, 15.065], [-7.006, -4.658, 15.767], [-3.813, -4.587, 15.972], [-7.889, 1.589, 16.297], [-4.92, 0.666, 16.686], [-3.979, -7.41, 16.877], [-9.409, -1.783, 17.518], [-6.404, -1.814, 16.735], [-9.076, -4.445, 17.728], [-3.22, -1.595, 17.767], [-6.239, -6.18, 18.117], [-5.357, -3.452, 18.851], [-8.647, 0.474, 18.956], [-8.112, 3.148, 19.362], [-3.173, -5.062, 19.653], [-5.603, 0.619, 19.559], [-7.761, -2.194, 20.058], [-9.541, -4.537, 20.736], [-2.605, 0.09, 20.513], [-4.282, -2.121, 20.988], [-6.735, -5.15, 21.35], [-8.702, 0.807, 21.786], [-11.835, -3.395, 22.253], [-3.057, -4.597, 22.572], [-6.493, -0.997, 22.507], [-5.738, 1.729, 23.074], [-8.686, -2.577, 23.588], [-3.12, -0.435, 23.878], [-5.242, -3.263, 23.733], [-7.084, -5.271, 24.18], [-8.243, 2.856, 24.427]]}}], "notes_on_the_results": {"notes": ["in cells 1 and 2 the two interfaces together are rich in the semiconductor's anions, as the search could choose among a face's endings and add atoms; a real contact with fewer to draw on could have another barrier", "in all of its cells the two crystals have mixed, so the interface isn't abrupt: the barrier there is that of the mixed layer found, and not of the contact's own crystal and face, and the interface energy includes the heat of that reaction, as far as this thin cell and short search let it go", "the search could add or remove atoms at the chemical potentials given, as if from a reservoir, and the interface energy includes what that gained; had the two crystals been their only source, with pure elements left over or the alloy's proportions shifted, the same cells would give −0.12 J/m², or less if those elements reacted in turn", "along (001) this ordered alloy is a stack of pure planes, and the search tried only three of each face's four endings, so which parent compound's layer meets the contact, and a surplus of up to a plane, may come from that limit or from only a slight preference"]}, "run_times": ["structure search with the learned potential PET-MAD, 2 runs (139 to 143 atoms): 524 to 702 s each on 16 vCPUs (AMD EPYC, Intel Xeon).", "r²SCAN relaxation of a contact's cell in our DFT code, 2 runs (139 to 143 atoms): 128 to 339 s each on 32 vCPUs (AMD EPYC).", "r²SCAN single point of a contact's cell in our DFT code, 2 runs (139 to 143 atoms): 146 to 228 s each on 32 vCPUs (Intel Xeon).", "r²SCAN single point of the bulk semiconductor in our DFT code (4 atoms): 52 s on 16 vCPUs (Intel Xeon).", "r²SCAN single points of the bulk references in our DFT code, 4 runs (2 to 12 atoms): 4 to 20 s each on 8 vCPUs (AMD EPYC, Intel Xeon).", "r²SCAN single points of the bulk references in our DFT code, 3 runs (1 to 4 atoms): 4 to 7 s each on 16 vCPUs (AMD EPYC)."]}